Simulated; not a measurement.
{"step": "cyclo[C(CH(CH3)2)CHCHC(CH3)(O)CHCH]* + O* → cyclo[C(C(CH3)2)CHCHC(CH3)(O)CHCH]* + OH*", "face": "Ru(10-11)", "about": "Part of a network of reactions for the thermal atomic layer deposition of Ru on itself. The slab was cut from the crystal at rev-vdW-DF2's lattice (a = 2.711, c = 4.276 Å), and is 6.5 Å thick, with its lowest 50% of atoms held. In rev-vdW-DF2 its surface energy is 10% above that of the lowest face that was tried, (0001). In rev-vdW-DF2's tests of this slab with Cl, CO and an adatom, a finer k-mesh than the energies' moved an energy of adsorption by up to 0.02 eV (1.0%), a wider cell (where the site was the same) by 0.008 eV (0.4%), and more held layers by 0.09 eV (4.8%), where the percentages are of those energies' mean size.", "method": "Plane-wave PAW DFT in our DFT code. rev-vdW-DF2 made the structures and vibrations, from starts that learned potentials proposed, and r²SCAN+rVV10, optB88-vdW and RPBE are single points on those structures. optB88-vdW is close kin to rev-vdW-DF2, so their agreement shows little, and RPBE has no dispersion, so it binds large fragments too weakly. A star marks what is adsorbed. Each fragment is alone in its cell on a clean face, where a film that grows is crowded and rough. Energies are electronic, with no zero-point energy unless they say so. The slab is Ru96, with its lowest 48 atoms held, in a cell of 1.59 nm² by 25 Å, with a dipole correction. Its k-mesh is 2×2 shifted for structures and 2×2 shifted for energies, which are extrapolated from a Gaussian smearing of 0.2 eV. Each energy had a search for lower electronic states. rev-vdW-DF2's also tested for a magnet, and the other methods have spin only where it found one. Wavenumbers are with the slab held still, so by the reduced mass the stretch of a bond to one of its atoms is too low, by up to about half where that atom is much the lighter. Reactants and products are each at their lowest found, and apart, from runs that aren't among those timed here. Atoms count as bonded within 1.22 times the sum of their covalent radii plus 0.1 Å, and hollows of different stacking aren't told apart.", "search": "The learned potential PET-MAD began 18 scans and 40 guesses with the bonds half made, and refined the lowest, which it also tried at 24 other places. Another learned potential climbed from 32 copies of the lowest tops. DFT tried 3 of the lowest paths, and a lower one may exist. Moves between sites and conformers are taken to be faster than the step. One calculator jumped between all these structures, which is the likely cause of any warning on its trajectory's energy.", "known_errors": ["Against 15 barriers of small molecules on Ru, Rh, Ir and NiAl, derived from measurements (three are those of functionals that match molecular beams, one of them RPBE), the mean absolute error was 0.41 eV (46% of the mean size) in rev-vdW-DF2, 0.50 (55%) in r²SCAN+rVV10, 0.35 (39%) in optB88-vdW and 0.16 (18%) in RPBE. On average rev-vdW-DF2 put the 7 from the gas 0.56 eV (77%) too low, the 5 splittings on the surface 0.29 eV (31%) too low and the 3 recombinations 0.28 eV (22%) too high. In rev-vdW-DF2, 29 differences between them of over 0.2 eV (0.87 on average) were 58% off, and 86% had the right sign. So rev-vdW-DF2 missed our pass mark (0.2 eV and 25%, with differences under 50% off and 85% right in sign). RPBE met it. Trends between faces are barely tested. No measured case had a halogen, a precursor or a large ligand, or was on Mo or a silicide.", "A random 162 steps were searched again on PET-MAD alone, about three times as hard and from another seed. In rev-vdW-DF2 its top was over 0.1 eV lower (about 14% of a typical barrier) in 24, and that much higher in 11. Only 10 of the lower ones were converged saddles that lead to the products, and those were at most 0.5 eV lower.", "As a test of the program alone, VASP made r²SCAN+rVV10 single points on the same structures for 1099 steps of smaller fragments without spin. Its barriers differed from our DFT code's by a mean 0.004 eV (0.6% of their mean size), and by at most 0.03."], "outcome": "On the lowest proposed path DFT couldn't converge this step's saddle, so the barrier is only an estimate, which may be too high or too low. The top is no stationary point: DFT relaxed it with its reacting coordinates held where PET-MAD's path was highest, and with springs on any other bond within the adsorbate that was about to part. ", "reaction_energy_eV": {"rev-vdW-DF2": 0.14, "r²SCAN+rVV10": 0.01, "optB88-vdW": 0.21, "RPBE": 0.5, "range": "0.49 eV, 228% of their mean size (0.20 eV without RPBE)", "signs": "too near zero to tell"}, "in_rev-vdW-DF2": {"apart": {"cyclo[C(CH(CH3)2)CHCHC(CH3)(O)CHCH]*": "C to 1 Ru (×5); O to 2 Ru", "O*": "O to 3 Ru", "cyclo[C(C(CH3)2)CHCHC(CH3)(O)CHCH]*": "C to 1 Ru (×6); O to 2 Ru", "OH*": "O to 3 Ru"}, "at_the_top": {"bonds_to_the_slab_Å": {"C11–Ru(s)": [2.12], "C12–Ru(s)": [2.5], "C14–Ru(s)": [2.16], "O21–Ru(s)": [2.06, 2.1], "C22–Ru(s)": [2.19], "C24–Ru(s)": [2.31], "O26–Ru(s)": [2.08, 2.09, 2.23]}, "own_bonds_Å": {"C1–C5": 1.52, "C5–C7": 1.54, "C5–C11": 1.47, "C11–C12": 1.45, "C12–C14": 1.44, "C14–C16": 1.52, "C16–C17": 1.53, "C16–O21": 1.47, "C16–C22": 1.51, "C11–C24": 1.47, "C22–C24": 1.43, "H6–O26": 1.17}, "bader_charge_e": -1.55, "bader_charges_e": {"C1": 0.02, "C5": -0.16, "C7": 0.03, "C11": -0.11, "C12": -0.12, "C14": -0.13, "C16": 0.46, "C17": 0.02, "O21": -0.95, "C22": -0.13, "C24": -0.14, "O26": -0.98}, "work_function_eV": {"clean": 5.2, "with_it": 4.36}, "d_band_centre_of_the_bonded_atoms_when_clean_eV": -1.38, "largest_move_of_a_slab_atom_Å": 0.2}}, "notes": ["Whatever has over nine atoms other than H is in a wider cell than the rest. Each energy is taken against its own cell's clean slab."], "run_times": ["a search for a fragment's poses with the learned potential PET-MAD (121 atoms): 1,174 s on 16 vCPUs (AMD EPYC).", "a search for a step's saddles with the learned potential PET-MAD (122 atoms): 2,431 s on 16 vCPUs (AMD EPYC).", "rev-vdW-DF2 search for a saddle and its ends in our DFT code, with the learned potential PET-MAD choosing the steps, 2 runs (122 atoms): 2,167 to 10,898 s each on 16 vCPUs (AMD EPYC).", "rev-vdW-DF2 relaxation of a slab in our DFT code (96 atoms): 107 s on 16 vCPUs (Intel Xeon).", "rev-vdW-DF2 single point on a slab in our DFT code, with a search for lower electronic states, 3 runs (96 to 122 atoms): 45 to 853 s each on 16 vCPUs (AMD EPYC, Intel Xeon).", "r²SCAN+rVV10 single point on a slab in our DFT code, with a search for lower electronic states, 2 runs (96 to 122 atoms): 422 to 574 s each on 16 vCPUs (Intel Xeon).", "optB88-vdW single point on a slab in our DFT code, with a search for lower electronic states, 2 runs (96 to 122 atoms): 58 to 149 s each on 16 vCPUs (AMD EPYC, Intel Xeon).", "RPBE single point on a slab in our DFT code, with a search for lower electronic states, 2 runs (96 to 122 atoms): 39 to 66 s each on 16 vCPUs (AMD EPYC).", "searches for saddles and their ends with a learned potential, and not DFT (122 atoms): 16 s on one shared H100.", "rev-vdW-DF2 force constants of an adsorbate by finite differences in our DFT code, 5 runs (122 atoms): 1,010 to 1,749 s each on 16 vCPUs (AMD EPYC, Intel Xeon)."]}